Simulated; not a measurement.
{"formula": "C7H3N2O6Rb", "space_group": "C2/c", "property": "refractive index and optical absorption", "method": {"name": "r²SCAN+rVV10 by independent particles, moved to HSE06's gap, without excitons, local fields, phonons or spin–orbit coupling", "program": "dft", "known_error": "In our tests on 54 crystals with direct gaps over 1.2 eV, it missed the refractive index measured below the gap by 3% on average, while Abbe numbers were about a quarter too high, and absorption near the edge was often only half the measured."}, "notes": ["Local fields, which are strong in a molecule or a molecular ion, would lower the index most along its bonds, and can halve the birefringence, though they hardly changed a carbonate's.", "The onsets share the error of HSE06's gap. In our tests on 150 semiconductors to which it gave 1 to 4 eV, HSE06 missed the measured gap by 0.3 eV on average, and was up to about 1 eV too narrow in ionic ones.", "The remaining notes are on the crystal's structure and ground state.", "The gap in r²SCAN+rVV10 is typically 20 to 30% too narrow, by our tests."], "caution": "The crystal's structure or ground state is in some doubt; see the notes after the results.", "values": {"refractive_index_at_long_wavelengths": 1.75, "electronic_permittivity": 3.07, "refractive_index_at_589_nm": 1.8, "refractive_index_at_589_nm_by_polarisation": {"at 29° from a": 1.47, "along b": 1.94, "at 19° from c": 1.95}, "birefringence_at_long_wavelengths": 0.424, "birefringence_at_589_nm": 0.477, "abbe_number": 20, "onset_of_direct_absorption_at_1_per_μm_eV": 3.65, "onset_above_band_gap_eV": 0.38, "onset_of_direct_absorption_at_10_per_μm_eV": 4.63, "direct_absorption_at_589_nm_per_μm": 0, "efficiency_of_an_ideal_solar_cell_0.5_μm_thick_by_direct_absorption_percent": 1.1}, "structure": {"cell": {"a": 10.058, "b": 18.461, "c": 7.391, "beta": 138.51}, "sites": [["Rb", "4e", 0, 0.0451, 0.25], ["C", "4e", 0, 0.6342, 0.25], ["C", "4e", 0, 0.7868, 0.25], ["C", "4e", 0, 0.869, 0.25], ["C", "8f", 0.0523, 0.251, 0.9592], ["C", "8f", 0.0542, 0.3262, 0.9568], ["O", "8f", 0.0128, 0.1006, 0.9145], ["O", "8f", 0.096, 0.4315, 0.1625], ["O", "8f", 0.2051, 0.3314, 0.3909], ["N", "8f", 0.1222, 0.366, 0.1857], ["H", "4e", 0, 0.5757, 0.25], ["H", "8f", 0.092, 0.222, 0.1218]], "relaxed_in": "r²SCAN+rVV10", "starting_structure": "a measured one from the Crystallography Open Database"}, "ground_state": {"method": "r²SCAN+rVV10", "program": "dft", "energy_above_hull_meV_per_atom": 508, "magnetic_order": "none"}, "notes_on_the_results": {"notes": ["Every transition is moved up by 1.31 eV, which makes the least direct gap 3.27 eV, as in HSE06. That is also its band gap.", "The transition across r²SCAN+rVV10's least direct gap, at Γ, is forbidden or nearly so: its Kane energy 2|p|²/m is under 0.01 eV. The first transition at that point whose mean Kane energy is 1 eV or more lies 1.62 eV higher.", "Direct absorption that is under 1 per μm, but can still matter in a thick piece, begins at the least direct gap of 3.27 eV.", "Some polarisation reaches 1 per μm at 3.41 eV, and at 3.94 eV all of them do, a spread of 0.53 eV. The first polarisation lies at 20° from a and the last at 7° from a, 27° apart. In between, the strongest absorption falls back to 0.75 per μm, at 3.61 eV.", "Up to 10 eV, the mean ε₂, smoothed, has 6 peaks, of which the lowest in energy and the most prominent are 4.1 at 4.9 eV, 4.0 at 5.8 eV, 3.5 at 6.4 eV and 1.8 at 8.9 eV.", "The remaining notes are on the crystal's structure and ground state.", "Its volume ends 6% smaller than in the measured structure from which it began."]}, "run_times": {"this_property": ["HSE06 single point with band energies (38 atoms, 24 k-points, bands at 2 k-points): 39 s on 16 vCPUs (AMD EPYC).", "r²SCAN+rVV10 single point with independent-particle optics, 2 runs (38 atoms, 36 k-points): 21 s (1 k-point for the optics, 52 empty bands) and 6.4 min (103 empty bands) on 16 vCPUs (AMD EPYC).", "Together these used 2.0 vCPU-hours."]}}